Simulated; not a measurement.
{"formula": "GeSbS", "space_group": "Pnna", "property": "one free layer's structure and bands, and the energy to peel it off the crystal", "method": {"name": "r²SCAN+rVV10, with HSE06 for the gap that is marked so", "program": "dft", "known_error": "In our tests its exfoliation energies lay within the wide scatter of measurements for three crystals and 35% under the one measurement for a fourth, the gaps of 11 monolayers were on average a fifth narrower than tunnelling spectra give on a substrate (which itself narrows them), and the ionisation energies of three dichalcogenides were within 0.15 eV of the usual values on a substrate, so that with the narrow gaps their affinities came out 0.4 to 0.6 eV too large, while wide-gap BN's ionisation energy was 1.5 eV too small. Those tests were all without HSE06."}, "notes": ["X lies along the layer's a, and Y along its b.", "The layer's other figures leave out spin–orbit coupling.", "The layer was relaxed with about 14 Å of vacuum between its images, keeping its symmetry, and wasn't tested for distortions or unstable vibrations. Its cell is converged to about 0.3% by its stress, with any steps made between relaxations in fixed cells.", "The space group and the ground state are the bulk crystal's, as are the sizes of the errors in the later notes, though their warnings about the method hold for the layer too.", "The remaining notes are on the crystal's structure and ground state.", "The gap in r²SCAN+rVV10 is typically 20 to 30% too narrow, by our tests."], "caution": "Some of these results are doubtful; see the notes after them.", "structure": {"free_layer": {"layer_group_in_its_standard_setting": "p2_122", "cell": {"a": 5.242, "b": 10.335, "gamma": 90.0}, "columns": ["element", "x", "y", "height_Å"], "atoms": [["Ge", 0.0, 0.0, -0.046], ["Ge", 0.4303, 0.75, 0.0], ["Ge", 0.5697, 0.25, 0.0], ["Ge", 0.0, 0.5, 0.046], ["Sb", 0.3256, 0.1058, -1.773], ["Sb", 0.6744, 0.8942, -1.773], ["Sb", 0.3256, 0.3942, 1.773], ["Sb", 0.6744, 0.6058, 1.773], ["S", 0.1791, 0.6376, -1.398], ["S", 0.8209, 0.3624, -1.398], ["S", 0.1791, 0.8624, 1.398], ["S", 0.8209, 0.1376, 1.398]], "relaxed_in": "r²SCAN+rVV10"}, "bulk_crystal": {"cell": {"a": 5.291, "b": 10.404, "c": 12.58}, "sites": [["Ge", "4c", 0.25, 0, 0.2489], ["Ge", "4d", 0.6685, 0.25, 0.25], ["Sb", "8e", 0.0779, 0.6053, 0.8856], ["S", "8e", 0.077, 0.6405, 0.3646]], "relaxed_in": "r²SCAN+rVV10", "starting_structure": "a guess, made by putting other elements into a known structure and scaling its cell"}}, "values": {"exfoliation_energy_meV_per_Å2": 14.4, "exfoliation_energy_meV_per_atom": 66, "exfoliation_energy_from_a_better_stacking_meV_per_Å2": 15.2, "layer_band_gap_eV": 2.29, "layer_gap_is_direct": true, "layer_valence_top_at": "a point 0.6 of the way from Γ to X", "layer_conduction_bottom_at": "a point 0.6 of the way from Γ to X", "layer_band_gap_hse06_eV": 2.77, "layer_band_gap_with_spin_orbit_eV": 2.18, "layer_ionisation_energy_eV": 5.91, "layer_electron_affinity_eV": 3.61, "layer_magnetic_order": "none", "layer_thickness_between_outermost_nuclei_Å": 3.55, "layer_strain_when_freed_percent": {"least": -0.9, "greatest": -0.7}, "layer_spacing_in_the_crystal_Å": 6.29, "shortest_contact_between_layers_Å": 3.71}, "ground_state": {"method": "r²SCAN+rVV10", "program": "dft", "energy_above_hull_meV_per_atom": 15, "magnetic_order": "none"}, "notes_on_the_results": {"notes": ["By an estimate from runs of rigid layers, the crystal would gain 0.8 meV/Å² by sliding its layers to another stacking.", "Where the edges lie is less sure than the gap, since other valleys may come close.", "In HSE06, by the DFT code, at the same positions and without spin–orbit coupling, the layer's gap is 2.77 eV, direct or nearly so. The crystal's gap in HSE06 is 2.04 eV.", "In the DFT code's r²SCAN+rVV10, the layer's gap is 2.18 eV with spin–orbit coupling and 2.29 eV without.", "The shortest contact between the crystal's layers is Sb–Sb, which may be partly a chemical bond, unlike those in the van der Waals crystals of our tests."]}, "run_times": {"this_property": ["r²SCAN+rVV10 single point, 8 runs (24 atoms, 45 k-points): 11 to 28 s each on 16 vCPUs (AMD EPYC), summing to 2.1 min.", "r²SCAN+rVV10 single point, 3 runs (12 atoms, cell with vacuum): from 16 s (15 k-points) to 20 s (8 k-points) on 4 vCPUs (AMD EPYC), summing to 55 s.", "r²SCAN+rVV10 relaxation in a fixed cell, 4 runs (12 atoms, 15 k-points, cell with vacuum): from 10 s (5 steps) to 14 s (6 steps) on 16 vCPUs (AMD EPYC), summing to 47 s.", "r²SCAN+rVV10 single point with band energies, 6 runs (12 atoms, cell with vacuum): from 13 s (15 k-points, bands at 14 k-points) to 24 s (12 k-points, bands at 21 k-points) on 16 vCPUs (AMD EPYC), summing to 2.0 min.", "HSE06 single point with band energies, 2 runs: 47 s (12 atoms, 8 k-points, bands at 3 k-points, cell with vacuum) and 65 s (24 atoms, 20 k-points, bands at 6 k-points) on 32 vCPUs (AMD EPYC).", "r²SCAN+rVV10+SOC single point with band energies, 2 runs (12 atoms, 8 k-points, cell with vacuum): 36 s (with a search for the band edges over many further k-points) and 51 s (bands at 17 k-points) on 16 vCPUs (AMD EPYC).", "Together these used 2.8 vCPU-hours."]}}